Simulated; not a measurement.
{"formula": "MgV2O6", "space_group": "C2/m", "property": "core-level binding energy in X-ray photoemission", "of": {"line": "Mg 2p3/2"}, "method": {"name": "HSE06 without the valence electrons' spin–orbit coupling, with a core electron taken out of one atom in a supercell of 54 atoms, and the valence electrons relaxed (ΔSCF)", "program": "dft", "known_error": "In our tests without moments, this calculation in HSE06 missed 25 measured lines of B to Ti by 0.45 eV on average, mostly on the low side."}, "notes": ["The hole leaves the supercell charged. The DFT code adds 0.53 eV for its periodic images, with the electrons' permittivity of 3.9 to 5.5 that it gives in r²SCAN.", "Counted from the valence band's top, an energy tells as much of that top as of the atom's charge, and a spectrum that is counted from the Fermi level would lie higher.", "The energies are the calculation's own, with no measured line to set their scale. In the supercell, the DFT code's search for a lower state of the electrons was off. Satellites, vibrations and surfaces are left out.", "The remaining notes are on the crystal's structure and ground state.", "A real form can lie above another if it is made at high pressure or temperature. DFT can also misrank two forms, as r²SCAN puts rutile above anatase, and hcp Co above bcc.", "In our tests on thirteen oxides of pentavalent V, the gap in r²SCAN was from 13% narrower than the measured one to 30% wider, and more often wider."], "caution": "The crystal's structure or ground state is in some doubt; see the notes after the results.", "values": {"binding_energy_from_the_valence_band_top_eV": 47.02, "counted_from": "the valence band's top"}, "structure": {"cell": {"a": 9.327, "b": 3.439, "c": 6.784, "beta": 111.58}, "sites": [["Mg", "2a", 0, 0, 0], ["V", "4i", 0.1952, 0, 0.6596], ["O", "4i", 0.0416, 0, 0.7267], ["O", "4i", 0.3085, 0, 0.4364], ["O", "4i", 0.3488, 0, 0.8853]], "relaxed_in": "r²SCAN", "starting_structure": "a measured one from the Crystallography Open Database"}, "ground_state": {"method": "r²SCAN", "program": "dft", "energy_above_hull_meV_per_atom": 13, "magnetic_order": "none"}, "notes_on_the_results": {"notes": ["The same calculation in plain r²SCAN gives 49.04 eV. Part of that difference is the core's own, and alike in all of the element's crystals.", "The energies include +0.06 eV, by which a finer search of the k-points moves their zero in the ground state's own functional.", "The remaining notes are on the crystal's structure and ground state.", "The crystal lies 13 meV per atom above another structure of this formula, one built by analogy with a form of NiV₂O₆, in space group C2/c."]}, "run_times": {"this_property": ["HSE06 single point (9 atoms, 60 k-points): 8 s on 16 vCPUs (AMD EPYC).", "r²SCAN DFPT permittivity and Born charges with their ground state (9 atoms, 240 k-points, 240-point k-mesh for the density and further k-points of its own for the field's response): 9 s on 16 vCPUs (AMD EPYC).", "pydefect, image-charge correction: 2 s on 4 vCPUs (AMD EPYC).", "HSE06 ΔSCF core-level binding energy from a ground state and a spin-polarised core-hole run (54 atoms, 9 k-points): 8.2 min on 16 vCPUs (AMD EPYC).", "r²SCAN single point (9 atoms, 54 k-points): 6 s on 4 vCPUs (AMD EPYC).", "r²SCAN ΔSCF core-level binding energy from a ground state and a spin-polarised core-hole run (54 atoms, 9 k-points): 26 s on 16 vCPUs (AMD EPYC).", "Together these used 2.4 vCPU-hours."]}}